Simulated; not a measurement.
{"formula": "MnGa2Br6Cl2", "space_group": "C2/m", "property": "magnetic ground state among collinear orders", "method": {"name": "r²SCAN+U+rVV10 (U = 1.7 eV on Mn)", "program": "dft", "known_error": "On oxides and halides with a U in our tests, it told rightly whether a magnet has a net moment or is an antiferromagnet in 158 of 184, missed measured ordered moments by 0.3 μB on average, and gave an order to 10 of 11 that really have none. Its competing phases and elements may have used any of our builds. Put on one zero, their energies agreed within 0.13 meV per atom in nine of ten, but about one magnetic run in fifty ended in another state."}, "notes": ["The moments are spins alone, and a site's is that within a sphere whose radius is about 0.4 of its atom's shortest bond.", "In our tests on five chlorides and bromides, the gap in r²SCAN with a U was up to 1.5 eV too narrow."], "caution": "Some of these results are doubtful; see the notes after them.", "values": {"magnetic_order": "antiferromagnetic", "kind_of_order_is_decided_in_this_method": true, "net_moment_μB_per_formula_unit": 0.0, "site_moments_μB": {"Mn": [4.51, -4.51]}, "list_of_orders": [{"order": "the ground state's order (spins opposed in all of the Mn–Mn pairs at 6.09 Å and all at 7.54 Å)", "energy_meV_per_magnetic_atom": -0.6}, {"order": "spins opposed in all of the Mn–Mn pairs at 6.09 Å and half at 7.54 Å", "energy_meV_per_magnetic_atom": -0.5}, {"order": "spins opposed in all of the Mn–Mn pairs at 6.09 Å and none at 7.54 Å", "energy_meV_per_magnetic_atom": -0.3}, {"order": "spins opposed in none of the Mn–Mn pairs at 6.09 Å and all at 7.54 Å", "energy_meV_per_magnetic_atom": -0.3}, {"order": "parallel spins", "energy_meV_per_magnetic_atom": 0}]}, "structure": {"cell": {"a": 12.182, "b": 8.9, "c": 6.09, "beta": 96.43}, "sites": [["Mn", "2a", 0, 0, 0], ["Ga", "4i", 0.1989, 0, 0.6393], ["Br", "4i", 0.3835, 0, 0.7519], ["Br", "8j", 0.1017, 0.2056, 0.7689], ["Cl", "4i", 0.1781, 0, 0.2723]], "relaxed_in": "r²SCAN+U+rVV10 (U = 1.7 eV on Mn)", "starting_structure": "a calculated one from the Open Quantum Materials Database"}, "ground_state": {"method": "r²SCAN+U+rVV10", "program": "dft", "energy_above_hull_meV_per_atom": 0}, "notes_on_the_results": {"notes": ["By their coarse meshes of k-points, the list's energies can be several meV off.", "The lowest orders that were compared lie within 1 meV per magnetic atom of each other, so in this method the crystal would order only below about 10 K, if at all, unless other pairs of spins couple more strongly.", "Spins are opposed in all of the Mn–Mn pairs at 6.09 Å and in all at 7.54 Å. With its spins parallel, the net moment is 5.00 μB per formula unit, which counts the spin outside the spheres too.", "This is the lowest state found from ten collinear starts. The list's distances and energies, per Mn, are from rougher runs with fewer k-points, on the structure relaxed from parallel spins. With the full k-points, and relaxed only where that promised a gain, this state lies 0.6 meV per Mn below parallel spins. Relaxing this order promised next to no gain, so its structure is the one to which the parallel start relaxed. The list leaves out further states, from −0.2 up."]}}